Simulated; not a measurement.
{"formula": "CsKFeCl4", "space_group": "P2_1", "property": "refractive index and optical absorption", "method": {"name": "r²SCAN+U+rVV10 by independent particles, moved to HSE06's gap, without excitons, local fields, phonons or spin–orbit coupling", "program": "dft", "known_error": "We have no test on magnets, and in our tests on 54 other crystals with direct gaps over 1.2 eV, it missed the refractive index measured below the gap by 3% on average."}, "notes": ["In a magnet one shift for all transitions is crude, and those within an ion's own shell, which colour many such crystals, are missing.", "The onsets share the error of HSE06's gap. In our tests on 44 magnetic insulators of 3d metals, HSE06 missed the measured gap, mostly an edge of absorption, by 0.7 eV on average, and was usually too wide.", "Coordinates of k are in the reciprocal axes of the conventional cell.", "The remaining notes are on the crystal's structure and ground state.", "In our tests on five chlorides and bromides, the gap in r²SCAN with a U was up to 1.5 eV too narrow.", "r²SCAN+U+rVV10 can choose the wrong magnetic order, or give one to a crystal that really has none.", "With a U, an order of the d orbitals can distort a crystal far more than it really does."], "caution": "The crystal's structure or ground state is in some doubt; see the notes after the results.", "structure": {"cell": {"a": 6.321, "b": 7.211, "c": 9.426, "beta": 104.04}, "sites": [["Cs", "2a", 0.2449, 0, 0.405], ["K", "2a", 0.3373, 0.4906, 0.0276], ["Fe", "2a", 0.1132, 0.0153, 0.7872], ["Cl", "2a", 0.1689, 0.0491, 0.0389], ["Cl", "2a", 0.239, 0.5008, 0.3473], ["Cl", "2a", 0.2854, 0.7467, 0.7444], ["Cl", "2a", 0.3017, 0.2681, 0.7324]], "relaxed_in": "r²SCAN+U+rVV10 (U = 2.5 eV on Fe)", "starting_structure": "a calculated one from the Alexandria database"}, "values": {"refractive_index_at_long_wavelengths": 1.66, "electronic_permittivity": 2.76, "refractive_index_at_589_nm": 1.69, "refractive_index_at_589_nm_by_polarisation": {"along b": 1.68, "at 34° from c": 1.68, "at 48° from a": 1.7}, "birefringence_at_long_wavelengths": 0.014, "birefringence_at_589_nm": 0.015, "abbe_number": 39, "onset_of_direct_absorption_at_1_per_μm_eV": 3.95, "onset_above_band_gap_eV": 0.32, "onset_of_direct_absorption_at_10_per_μm_eV": 5.87, "direct_absorption_at_589_nm_per_μm": 0, "efficiency_of_an_ideal_solar_cell_0.5_μm_thick_by_direct_absorption_percent": 0.1}, "ground_state": {"method": "r²SCAN+U+rVV10", "program": "dft", "energy_above_hull_meV_per_atom": 44, "magnetic_order": "antiferromagnetic"}, "notes_on_the_results": {"notes": ["Every transition is moved up by 0.72 eV, which makes the least direct gap 3.65 eV, as in HSE06. The band gap in HSE06 is 3.63 eV, and without phonons nothing is absorbed between the two.", "The transition across r²SCAN+U+rVV10's least direct gap, at the zone-boundary point k = (0.5, 0.5, −0.5), is forbidden or nearly so: its Kane energy 2|p|²/m is under 0.01 eV. No transition at that point up to 3.0 eV higher has a mean Kane energy of 1 eV.", "Direct absorption that is under 1 per μm, but can still matter in a thick piece, begins at the least direct gap of 3.65 eV.", "Some polarisation reaches 1 per μm at 3.93 eV, and at 4.05 eV all of them do, a spread of 0.12 eV. The first polarisation lies at 20° from a and the last along b, 90° apart.", "Up to 11 eV, the mean ε₂, smoothed by 0.1 eV, has peaks of 0.19 at 4.1 eV, 0.94 at 6.0 eV and 3.5 at 9.2 eV.", "The remaining notes are on the crystal's structure and ground state.", "The crystal's relaxation moved far from the starting structure.", "The crystal's relaxation began in space group P2_1/m with 14 atoms in the primitive cell, and didn't keep that symmetry."]}, "run_times": {"this_property": ["HSE06 single point with band energies (14 atoms, 24 k-points, bands at 4 k-points, spin-polarised): 2.0 min on 16 vCPUs (Intel Xeon).", "r²SCAN+U+rVV10 single point with independent-particle optics (14 atoms, 90 k-points, 146 bands, k·p interpolation between the k-points, spin-polarised): 2.3 min on 16 vCPUs (Intel Xeon).", "r²SCAN+U+rVV10 single point with independent-particle optics (14 atoms, 90 k-points, 1 k-point for the optics, 41 empty bands, spin-polarised): 91 s on 16 vCPUs (AMD EPYC).", "Together these used 93 vCPU-minutes."]}}